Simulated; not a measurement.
{"subject": "A step of wet etching: the Si–N bond of Si(OSiH₃)₂(NH₂)–NHSiH₃, attacked in water by HF with HCl, with 3 further water molecules", "context": "The cluster is a free molecule that stands for one site of silicon oxynitride, with no lattice to hold it. The etchant is met in HF–HCl cleans. Clusters and etchants are crossed systematically, so this needn't be a workable etch, and one step's rate isn't a film's etch rate.", "cluster_smiles": "N[Si:1](O[SiH3])(O[SiH3])[NH:2][SiH3]", "etchant_smiles": "[FH:3].Cl", "numbered_atoms": "1 is the centre, 2 leaves it, and 3 or an atom like it attacks. Protons on N, O, S and halogens are free to move, so the names are of the starting forms.", "total_charge": 0, "method": {"search": "A learned potential (OrbMol-v2), with a correction for the solvent that we fitted to DFT, searched at random for the complexes, intermediates and saddles, with protons passing directly or by way of the other molecules. It kept only paths on which the named etchant breaks the named bond, though a water may bind the centre too, and which leave the cluster's other bonds whole. So an attack by another of the molecules, on another bond or on a capping group may be faster. Most of that search ran on a quicker network that we taught to copy the potential, which then refined the lowest. All structures are closed shells, so no path by way of radicals, or of the solid's own electrons and holes, was searched.", "structures_and_vibrations": "B3LYP-D4 in PySCF, in a C-PCM continuum of water with SMD's radii (but at least 2 Å for metals), then converged the lowest candidates, followed each saddle downhill to both its ends by relaxations in short steps, and gave the vibrations, by differences of its forces. Its basis is def2-SVP on H to F, and def2-TZVP on heavier atoms without the main groups' f functions, with diffuse functions on N, chalcogens and halogens. Every structure, vibration and energy here is from DFT or beyond. ", "energies": "Final energies are single points by PySCF, in the def2-TZVPD basis with density fitting, in SMD's continuum of water at 25 °C, with SMD18's radii for Br and I and at least 2 Å for each metal. Elements past Kr have def2's scalar-relativistic core potentials, and there is no other relativity, no spin–orbit coupling and no counterpoise correction. The second continuum is C-PCM, with 1.2 times the van der Waals radii (1.32 Å for H, and at least 2.4 Å for metals) and no surface tensions. The values in a vacuum are on the same structures. There most ions with two or more negative charges don't bind their last electrons, which only the basis holds in. CCSD(T) is a composite estimate of its basis limit in a vacuum, with ωB97M-V's solvation energy added: Hartree–Fock in quadruple zeta, MP2's correlation extrapolated from triple and quadruple zeta (both by PySCF), and Psi4's DLPNO-CCSD(T) less its local MP2 in triple zeta, with its normal cut-offs, but for a tight one on pairs and looser ones on triples. The bases are jun-cc-pV(n+d)Z for H, B to F and Al to Cl, cc-pwCVnZ for the d block, and aug-cc-pwCVnZ less its highest diffuse shell for the heavier p block, with core potentials from Cu on. The d block's outer cores and the heavier p block's d shells are correlated, and other cores are frozen. On 14 small reactions of ours, the local approximation was 0.014 eV (0.6% of their mean size) from canonical CCSD(T) on average, and at most 0.04 eV (3%), and bound every complex a little too weakly.", "charges_and_bond_orders": "Charges, Wiberg's bond orders (both in intrinsic atomic orbitals) and frontier levels are ωB97M-V's in SMD. Atoms are numbered by their lines in that point's own structure, and angles are in degrees.", "free_energies": "A free energy adds to each method's energy the zero-point and thermal terms of a rigid rotor and harmonic oscillator, with Grimme's free-rotor entropy for soft modes, at 1 mol/L. Each state is the lowest arrangement that was found for it, with no symmetry number or entropy of conformers, so values are for one bond. Changes of conformer and of hydrogen bonds, the moves of protons away from an intermediate's centre or within the reactants' and products' complexes, and a metal's uptake of water are all taken to be fast.", "barriers_and_rates": "The barrier is the largest rise in free energy along the path, from the separate reactants, their complex, or any intermediate that is reached before that rise's top. B3LYP-D4, with estimated thermal terms, judges which minima off the path are so reached. But where such a minimum seemed deep enough to raise the barrier, and its way in lay within about 30 kJ/mol of that top, ωB97M-V at 25 °C settles it for all methods. Every method's barrier is along the path that is lowest by ωB97M-V, which needn't be its own lowest. Rates are Eyring's, with no tunnelling or recrossing. The continuum is that of pure water at 25 °C at every temperature, which is a rough stand-in for a hot or concentrated bath, and its own entropy is counted in the energy. Bringing molecules together costs a gas's entropy here, so a barrier from the separate reactants probably grows too fast with temperature, by roughly 15 kJ/mol in 100 K, and these rates give no reliable activation energy."}, "known_errors": "These calculations missed their check against measurements, in every method. On 31 measured rates of molecules in water, ωB97M-V's barriers are 13 kJ/mol (17%) off on average, which is over a hundredfold in rate. It orders 49 of 53 clearly different pairs of molecules' rates rightly, but its differences are about as far off as the measured ones are large. Against 19 etch rates of Si, Ge and their compounds, each taken as one site's barrier, it's 27 kJ/mol (30%) off, and orders only 16 of 21 clear pairs rightly, so it doesn't predict selectivities. Its 22 activation energies are 30 kJ/mol (51%) too low on average. No molecule tested an oxidation, fluoride's attack on Si, or any bond of Si or Ge but Si–O, and nothing tested HfO₂, ZrO₂, a low-k film or any III–V compound but AlN. For Si–N bonds, ωB97M-V's barriers are 38 kJ/mol (40%) too low on average against six etch rates of silicon nitride, and they wrongly make it faster than silica in dilute HF. In our own tests, three new searches in place of the one, with an earlier and less thorough way of following them up, moved 102 barriers by 4 kJ/mol (6%) on average, 13 of them by over 10, and by at most 26. Converging and vibrating the structures again in a triple-zeta basis on every atom moved 21 smaller cases' barriers by 1.2 kJ/mol (1.4%) on average, and by at most 4. The forces leave out the grid's response. Adding it, on a finer grid, moved 34 structures' free energies by 0.3 kJ/mol on average (0.4% of a typical barrier), and by at most 3.", "separate_reactants": {"about": "The zero of every level is the cluster alone at 1 mol/L, and the etchant together with its waters at 1 mol/L, each in the continuum. That leaves out the coming together of Cl⁻, H₃O⁺ and HF from a dilute bath, whose free energy is +45 kJ/mol by ωB97M-V at 1 mol/L, from three waters round each.", "cluster": {"centre": "Si2", "centre's_charge": 1.84, "centre's_neighbours": [{"atoms": "Si2–N3", "group": "NH(Si), which leaves", "length_ang": 1.706, "bond_order": 0.78, "charge": -1.2, "hydrogen_bonds_accepted": 0}, {"atoms": "Si2–N1", "group": "NH₂", "length_ang": 1.695, "bond_order": 0.85, "charge": -1.05, "hydrogen_bonds_accepted": 0, "angle_from_the_leaving_atom": 111}, {"atoms": "Si2–O5", "group": "O(Si)", "length_ang": 1.646, "bond_order": 0.68, "charge": -1.02, "hydrogen_bonds_accepted": 0, "angle_from_the_leaving_atom": 103}, {"atoms": "Si2–O7", "group": "O(Si)", "length_ang": 1.642, "bond_order": 0.7, "charge": -1.02, "hydrogen_bonds_accepted": 0, "angle_from_the_leaving_atom": 114}], "highest_filled_eV": -9.885, "lowest_empty_eV": 0.832}, "etchant_with_its_waters": {"molecules": "Cl⁻ + HF + H₃O⁺ + 2 H₂O", "highest_filled_eV": -9.801, "imaginary_modes_counted_as_real_per_cm": ["38i"]}}, "mechanism": "associative: the centre takes a new group, and the bond breaks afterwards", "lowest_path_found": [{"point": "the reactants' complex", "molecules": "Si₄H₁₃N₂O₂⁺ + HF + Cl⁻ + 3 H₂O", "free_energy_at_25_C_kJ_per_mol": {"ωB97M-V": -18.7, "PBE0-D3(BJ)": -18.6, "r²SCAN-D4": -16.4, "LC-ωPBE-D3(BJ)": -18.5, "ωB97M-V in C-PCM": -24.9}, "energy_without_thermal_terms_by_ωB97M-V_kJ_per_mol": -86.0, "centre": "Si2", "centre's_charge": 1.89, "centre's_neighbours": [{"atoms": "Si2–N7", "group": "NH(Si), which leaves", "length_ang": 1.688, "bond_order": 0.83, "charge": -1.2, "hydrogen_bonds_accepted": 0}, {"atoms": "Si2–N1", "group": "NH₃", "length_ang": 1.816, "bond_order": 0.55, "charge": -0.81, "hydrogen_bonds_accepted": 0, "angle_from_the_leaving_atom": 110}, {"atoms": "Si2–O3", "group": "O(Si)", "length_ang": 1.603, "bond_order": 0.77, "charge": -1.0, "hydrogen_bonds_accepted": 0, "angle_from_the_leaving_atom": 113}, {"atoms": "Si2–O5", "group": "O(Si)", "length_ang": 1.605, "bond_order": 0.78, "charge": -1.0, "hydrogen_bonds_accepted": 0, "angle_from_the_leaving_atom": 111}]}, {"point": "saddle 1", "what": "Between the two ends of its descents, Si2–F9 forms and H26 moves from F9 to O13.", "unstable_mode_per_cm": "123i", "that_mode_mostly_changes": ["Si2–F9"], "free_energy_at_25_C_kJ_per_mol": {"ωB97M-V": -6.4, "PBE0-D3(BJ)": -0.9, "r²SCAN-D4": -5.4, "LC-ωPBE-D3(BJ)": -3.0, "ωB97M-V in C-PCM": -6.0}, "energy_without_thermal_terms_by_ωB97M-V_kJ_per_mol": -83.8, "centre": "Si2", "centre's_charge": 1.86, "centre's_neighbours": [{"atoms": "Si2–N7", "group": "NH(Si), which leaves", "length_ang": 1.686, "bond_order": 0.84, "charge": -1.18, "hydrogen_bonds_accepted": 0}, {"atoms": "Si2–N1", "group": "NH₃", "length_ang": 1.828, "bond_order": 0.55, "charge": -0.78, "hydrogen_bonds_accepted": 0, "angle_from_the_leaving_atom": 116}, {"atoms": "Si2–O3", "group": "O(Si)", "length_ang": 1.618, "bond_order": 0.76, "charge": -1.0, "hydrogen_bonds_accepted": 0, "angle_from_the_leaving_atom": 123}, {"atoms": "Si2–O5", "group": "O(Si)", "length_ang": 1.644, "bond_order": 0.69, "charge": -1.02, "hydrogen_bonds_accepted": 0, "angle_from_the_leaving_atom": 102}, {"atoms": "Si2–F9", "group": "F", "length_ang": 2.404, "bond_order": 0.14, "charge": -0.65, "hydrogen_bonds_accepted": 1, "angle_from_the_leaving_atom": 79}], "other_changing_bonds": [{"atoms": "F9–H26", "length_ang": 1.286, "bond_order": 0.29}, {"atoms": "O13–H26", "length_ang": 1.094, "bond_order": 0.54}]}, {"point": "intermediate 1", "what": "an adduct", "molecules": "Si₄H₁₃N₂O₂F + Cl⁻ + H₃O⁺ + 2 H₂O", "free_energy_at_25_C_kJ_per_mol": {"ωB97M-V": -42.0, "PBE0-D3(BJ)": -34.2, "r²SCAN-D4": -40.2, "LC-ωPBE-D3(BJ)": -37.0, "ωB97M-V in C-PCM": -34.8}, "energy_without_thermal_terms_by_ωB97M-V_kJ_per_mol": -134.6, "centre": "Si2", "centre's_charge": 1.83, "centre's_neighbours": [{"atoms": "Si2–N7", "group": "NH(Si), which leaves", "length_ang": 1.717, "bond_order": 0.8, "charge": -1.18, "hydrogen_bonds_accepted": 0}, {"atoms": "Si2–N1", "group": "NH₃", "length_ang": 1.956, "bond_order": 0.45, "charge": -0.76, "hydrogen_bonds_accepted": 0, "angle_from_the_leaving_atom": 91}, {"atoms": "Si2–O3", "group": "O(Si)", "length_ang": 1.663, "bond_order": 0.69, "charge": -1.02, "hydrogen_bonds_accepted": 0, "angle_from_the_leaving_atom": 124}, {"atoms": "Si2–O5", "group": "O(Si)", "length_ang": 1.694, "bond_order": 0.63, "charge": -0.99, "hydrogen_bonds_accepted": 1, "angle_from_the_leaving_atom": 121}, {"atoms": "Si2–F9", "group": "F", "length_ang": 1.731, "bond_order": 0.47, "charge": -0.61, "hydrogen_bonds_accepted": 0, "angle_from_the_leaving_atom": 91}]}, {"point": "saddle 2", "what": "Between the two ends of its descents, H32 moves from O13 to N7.", "unstable_mode_per_cm": "874i", "that_mode_mostly_changes": ["N7–H32", "O13–H32"], "free_energy_at_25_C_kJ_per_mol": {"ωB97M-V": -40.7, "PBE0-D3(BJ)": -37.9, "r²SCAN-D4": -42.4, "LC-ωPBE-D3(BJ)": -38.9, "ωB97M-V in C-PCM": -41.4}, "energy_without_thermal_terms_by_ωB97M-V_kJ_per_mol": -118.6, "centre": "Si2", "centre's_charge": 1.86, "centre's_neighbours": [{"atoms": "Si2–N7", "group": "NH(Si), which leaves", "length_ang": 1.786, "bond_order": 0.64, "charge": -1.09, "hydrogen_bonds_accepted": 1}, {"atoms": "Si2–N1", "group": "NH₃", "length_ang": 1.945, "bond_order": 0.46, "charge": -0.77, "hydrogen_bonds_accepted": 0, "angle_from_the_leaving_atom": 90}, {"atoms": "Si2–O3", "group": "O(Si)", "length_ang": 1.652, "bond_order": 0.71, "charge": -1.01, "hydrogen_bonds_accepted": 0, "angle_from_the_leaving_atom": 119}, {"atoms": "Si2–O5", "group": "O(Si)", "length_ang": 1.654, "bond_order": 0.71, "charge": -1.01, "hydrogen_bonds_accepted": 0, "angle_from_the_leaving_atom": 119}, {"atoms": "Si2–F9", "group": "F", "length_ang": 1.728, "bond_order": 0.48, "charge": -0.61, "hydrogen_bonds_accepted": 0, "angle_from_the_leaving_atom": 90}], "other_changing_bonds": [{"atoms": "N7–H32", "length_ang": 1.343, "bond_order": 0.38}, {"atoms": "O13–H32", "length_ang": 1.185, "bond_order": 0.45}]}, {"point": "intermediate 2", "what": "an adduct", "molecules": "Si₄H₁₄N₂O₂F⁺ + Cl⁻ + 3 H₂O", "free_energy_at_25_C_kJ_per_mol": {"ωB97M-V": -56.2, "PBE0-D3(BJ)": -48.5, "r²SCAN-D4": -48.9, "LC-ωPBE-D3(BJ)": -52.5, "ωB97M-V in C-PCM": -61.4}, "energy_without_thermal_terms_by_ωB97M-V_kJ_per_mol": -142.3, "centre": "Si2", "centre's_charge": 1.87, "centre's_neighbours": [{"atoms": "Si2–N7", "group": "NH₂(Si), which leaves", "length_ang": 1.843, "bond_order": 0.56, "charge": -0.97, "hydrogen_bonds_accepted": 0}, {"atoms": "Si2–N1", "group": "NH₃", "length_ang": 1.923, "bond_order": 0.48, "charge": -0.77, "hydrogen_bonds_accepted": 0, "angle_from_the_leaving_atom": 89}, {"atoms": "Si2–O3", "group": "O(Si)", "length_ang": 1.641, "bond_order": 0.73, "charge": -1.01, "hydrogen_bonds_accepted": 0, "angle_from_the_leaving_atom": 117}, {"atoms": "Si2–O5", "group": "O(Si)", "length_ang": 1.644, "bond_order": 0.73, "charge": -1.01, "hydrogen_bonds_accepted": 0, "angle_from_the_leaving_atom": 118}, {"atoms": "Si2–F9", "group": "F", "length_ang": 1.717, "bond_order": 0.49, "charge": -0.6, "hydrogen_bonds_accepted": 0, "angle_from_the_leaving_atom": 88}]}, {"point": "saddle 3", "what": "Between the two ends of its descents, Si2–O11 forms.", "unstable_mode_per_cm": "83i", "that_mode_mostly_changes": ["Si2–O11"], "free_energy_at_25_C_kJ_per_mol": {"ωB97M-V": -46.2, "PBE0-D3(BJ)": -31.4, "r²SCAN-D4": -35.7, "LC-ωPBE-D3(BJ)": -41.2, "ωB97M-V in C-PCM": -48.1}, "energy_without_thermal_terms_by_ωB97M-V_kJ_per_mol": -134.8, "centre": "Si2", "centre's_charge": 1.89, "centre's_neighbours": [{"atoms": "Si2–N7", "group": "NH₂(Si), which leaves", "length_ang": 1.921, "bond_order": 0.49, "charge": -0.93, "hydrogen_bonds_accepted": 0}, {"atoms": "Si2–N1", "group": "NH₃", "length_ang": 1.916, "bond_order": 0.48, "charge": -0.75, "hydrogen_bonds_accepted": 0, "angle_from_the_leaving_atom": 167}, {"atoms": "Si2–O3", "group": "O(Si)", "length_ang": 1.64, "bond_order": 0.69, "charge": -1.02, "hydrogen_bonds_accepted": 0, "angle_from_the_leaving_atom": 96}, {"atoms": "Si2–O5", "group": "O(Si)", "length_ang": 1.65, "bond_order": 0.67, "charge": -1.01, "hydrogen_bonds_accepted": 0, "angle_from_the_leaving_atom": 89}, {"atoms": "Si2–F9", "group": "F", "length_ang": 1.647, "bond_order": 0.58, "charge": -0.6, "hydrogen_bonds_accepted": 0, "angle_from_the_leaving_atom": 86}, {"atoms": "Si2–O11", "group": "OH₂", "length_ang": 2.876, "bond_order": 0.07, "charge": -0.81, "hydrogen_bonds_accepted": 0, "angle_from_the_leaving_atom": 95}]}, {"point": "intermediate 3", "what": "an adduct", "molecules": "Si₄H₁₆N₂O₃F⁺ + Cl⁻ + 2 H₂O", "free_energy_at_25_C_kJ_per_mol": {"ωB97M-V": -80.3, "PBE0-D3(BJ)": -65.3, "r²SCAN-D4": -73.0, "LC-ωPBE-D3(BJ)": -78.0, "ωB97M-V in C-PCM": -80.1}, "energy_without_thermal_terms_by_ωB97M-V_kJ_per_mol": -179.8, "centre": "Si2", "centre's_charge": 1.83, "centre's_neighbours": [{"atoms": "Si2–N7", "group": "NH₂(Si), which leaves", "length_ang": 1.952, "bond_order": 0.46, "charge": -0.92, "hydrogen_bonds_accepted": 0}, {"atoms": "Si2–N1", "group": "NH₃", "length_ang": 1.944, "bond_order": 0.46, "charge": -0.75, "hydrogen_bonds_accepted": 0, "angle_from_the_leaving_atom": 174}, {"atoms": "Si2–O3", "group": "O(Si)", "length_ang": 1.707, "bond_order": 0.6, "charge": -1.03, "hydrogen_bonds_accepted": 0, "angle_from_the_leaving_atom": 92}, {"atoms": "Si2–O5", "group": "O(Si)", "length_ang": 1.705, "bond_order": 0.59, "charge": -1.03, "hydrogen_bonds_accepted": 0, "angle_from_the_leaving_atom": 91}, {"atoms": "Si2–F9", "group": "F", "length_ang": 1.703, "bond_order": 0.5, "charge": -0.63, "hydrogen_bonds_accepted": 0, "angle_from_the_leaving_atom": 88}, {"atoms": "Si2–O11", "group": "OH₂", "length_ang": 1.862, "bond_order": 0.43, "charge": -0.71, "hydrogen_bonds_accepted": 0, "angle_from_the_leaving_atom": 90}]}, {"point": "saddle 4", "what": "Between the two ends of its descents, Si2–N7 breaks.", "unstable_mode_per_cm": "33i", "that_mode_mostly_changes": ["Si2–N7"], "free_energy_at_25_C_kJ_per_mol": {"ωB97M-V": -46.6, "PBE0-D3(BJ)": -34.2, "r²SCAN-D4": -42.6, "LC-ωPBE-D3(BJ)": -39.5, "ωB97M-V in C-PCM": -50.4}, "energy_without_thermal_terms_by_ωB97M-V_kJ_per_mol": -129.3, "centre": "Si2", "centre's_charge": 1.92, "centre's_neighbours": [{"atoms": "Si2–N7", "group": "NH₂(Si), which leaves", "length_ang": 3.322, "bond_order": 0.03, "charge": -1.03, "hydrogen_bonds_accepted": 0}, {"atoms": "Si2–N1", "group": "NH₃", "length_ang": 1.93, "bond_order": 0.47, "charge": -0.76, "hydrogen_bonds_accepted": 0, "angle_from_the_leaving_atom": 89}, {"atoms": "Si2–O3", "group": "O(Si)", "length_ang": 1.638, "bond_order": 0.7, "charge": -1.02, "hydrogen_bonds_accepted": 0, "angle_from_the_leaving_atom": 173}, {"atoms": "Si2–O5", "group": "O(Si)", "length_ang": 1.64, "bond_order": 0.69, "charge": -1.02, "hydrogen_bonds_accepted": 0, "angle_from_the_leaving_atom": 72}, {"atoms": "Si2–F9", "group": "F", "length_ang": 1.635, "bond_order": 0.6, "charge": -0.59, "hydrogen_bonds_accepted": 0, "angle_from_the_leaving_atom": 64}, {"atoms": "Si2–O11", "group": "OH₂", "length_ang": 1.813, "bond_order": 0.48, "charge": -0.71, "hydrogen_bonds_accepted": 0, "angle_from_the_leaving_atom": 82}]}, {"point": "the products' complex", "molecules": "Si₃H₁₀NO₃F + SiH₆N⁺ + Cl⁻ + 2 H₂O", "free_energy_at_25_C_kJ_per_mol": {"ωB97M-V": -107.3, "PBE0-D3(BJ)": -93.3, "r²SCAN-D4": -100.6, "LC-ωPBE-D3(BJ)": -100.4, "ωB97M-V in C-PCM": -105.7}, "energy_without_thermal_terms_by_ωB97M-V_kJ_per_mol": -193.5, "centre": "Si2", "centre's_charge": 1.89, "centre's_neighbours": [{"atoms": "Si2–N7", "group": "NH₃(Si), which leaves", "length_ang": 4.107, "bond_order": 0, "charge": -0.78, "hydrogen_bonds_accepted": 0}, {"atoms": "Si2–N1", "group": "NH₃", "length_ang": 1.949, "bond_order": 0.43, "charge": -0.76, "hydrogen_bonds_accepted": 0}, {"atoms": "Si2–O3", "group": "O(Si)", "length_ang": 1.653, "bond_order": 0.69, "charge": -1.02, "hydrogen_bonds_accepted": 0}, {"atoms": "Si2–O5", "group": "O(Si)", "length_ang": 1.656, "bond_order": 0.68, "charge": -1.02, "hydrogen_bonds_accepted": 0}, {"atoms": "Si2–F9", "group": "F", "length_ang": 1.736, "bond_order": 0.47, "charge": -0.61, "hydrogen_bonds_accepted": 1}, {"atoms": "Si2–O11", "group": "OH", "length_ang": 1.659, "bond_order": 0.72, "charge": -0.88, "hydrogen_bonds_accepted": 1}]}], "another_path": {"mechanism": "associative: the centre takes a new group, and the bond breaks afterwards", "points": ["the reactants' complex", "saddle 1", "intermediate 1", "saddle 2", "intermediate 2", {"point": "saddle 5", "what": "Between the two ends of its descents, Si2–N7 breaks.", "unstable_mode_per_cm": "42i", "that_mode_mostly_changes": ["Si2–N7"], "free_energy_at_25_C_kJ_per_mol": {"ωB97M-V": -30.0, "PBE0-D3(BJ)": -20.2, "r²SCAN-D4": -21.3, "LC-ωPBE-D3(BJ)": -22.8, "ωB97M-V in C-PCM": -36.4}, "energy_without_thermal_terms_by_ωB97M-V_kJ_per_mol": -108.0, "centre": "Si2", "centre's_charge": 1.97, "centre's_neighbours": [{"atoms": "Si2–N7", "group": "NH₂(Si), which leaves", "length_ang": 2.638, "bond_order": 0.14, "charge": -1.0, "hydrogen_bonds_accepted": 0}, {"atoms": "Si2–N1", "group": "NH₃", "length_ang": 1.799, "bond_order": 0.6, "charge": -0.82, "hydrogen_bonds_accepted": 0, "angle_from_the_leaving_atom": 77}, {"atoms": "Si2–O3", "group": "O(Si)", "length_ang": 1.594, "bond_order": 0.79, "charge": -1.0, "hydrogen_bonds_accepted": 0, "angle_from_the_leaving_atom": 82}, {"atoms": "Si2–O5", "group": "O(Si)", "length_ang": 1.598, "bond_order": 0.78, "charge": -1.0, "hydrogen_bonds_accepted": 0, "angle_from_the_leaving_atom": 78}, {"atoms": "Si2–F9", "group": "F", "length_ang": 1.627, "bond_order": 0.6, "charge": -0.59, "hydrogen_bonds_accepted": 0, "angle_from_the_leaving_atom": 174}]}, "the products' complex"]}, "other_minima": [{"point": "intermediate 4", "what": "an adduct", "molecules": "Si₄H₁₅N₂O₃F + Cl⁻ + H₃O⁺ + H₂O", "free_energy_at_25_C_kJ_per_mol": {"ωB97M-V": -60.2, "PBE0-D3(BJ)": -48.9, "r²SCAN-D4": -58.0, "LC-ωPBE-D3(BJ)": -59.6, "ωB97M-V in C-PCM": -60.8}, "energy_without_thermal_terms_by_ωB97M-V_kJ_per_mol": -154.7, "centre": "Si2", "centre's_charge": 1.82, "centre's_neighbours": [{"atoms": "Si2–N7", "group": "NH₂(Si), which leaves", "length_ang": 1.98, "bond_order": 0.42, "charge": -0.91, "hydrogen_bonds_accepted": 0}, {"atoms": "Si2–N1", "group": "NH₃", "length_ang": 1.941, "bond_order": 0.46, "charge": -0.75, "hydrogen_bonds_accepted": 0, "angle_from_the_leaving_atom": 178}, {"atoms": "Si2–O3", "group": "O(Si)", "length_ang": 1.718, "bond_order": 0.58, "charge": -1.03, "hydrogen_bonds_accepted": 0, "angle_from_the_leaving_atom": 89}, {"atoms": "Si2–O5", "group": "O(Si)", "length_ang": 1.733, "bond_order": 0.58, "charge": -1.04, "hydrogen_bonds_accepted": 0, "angle_from_the_leaving_atom": 90}, {"atoms": "Si2–F9", "group": "F", "length_ang": 1.719, "bond_order": 0.49, "charge": -0.63, "hydrogen_bonds_accepted": 0, "angle_from_the_leaving_atom": 88}, {"atoms": "Si2–O11", "group": "OH", "length_ang": 1.771, "bond_order": 0.52, "charge": -0.81, "hydrogen_bonds_accepted": 1, "angle_from_the_leaving_atom": 91}]}], "net_reaction": {"about": "That bond's reaction with the neutral reagent, between separate molecules in the continuum with no explicit water, each at 1 mol/L but for water, which is pure. Against eight measured equilibria, ωB97M-V's net reactions are 28 kJ/mol (109%) too favourable for the four in which HF replaces a borate's OH, and 6 (47%) off on average for the rest. Against the NBS tables (Wagman et al., J. Phys. Chem. Ref. Data 11, Suppl. 2, 1982), ωB97M-V in SMD hydrates a lone HF 14 kJ/mol (43%) too weakly, and a water 4 kJ/mol (16%) too strongly, which by itself makes the side with HF too high.", "smiles": "F + N[Si](N[SiH3])(O[SiH3])O[SiH3] >> N[SiH3] + N[Si](F)(O[SiH3])O[SiH3]", "free_energy_at_25_C_kJ_per_mol": {"ωB97M-V": -71.6, "PBE0-D3(BJ)": -66.9, "r²SCAN-D4": -76.5, "LC-ωPBE-D3(BJ)": -64.8, "CCSD(T)": -72.2, "ωB97M-V in C-PCM": -73.5}, "energy_without_thermal_terms_by_ωB97M-V_kJ_per_mol": -61.8}, "other_saddles_or_held_points": {"about": "These are the structures' own B3LYP-D4 energies, with no thermal terms, above the reactants' complex. None is on the paths above.", "list": [{"between": ["intermediate 4", "intermediate 3"], "is_a_saddle": true, "energy_kJ_per_mol": -32.0, "changing_bonds_ang": ["O–H 1.22", "O–H 1.19"]}, {"between": ["the products' complex", "intermediate 4"], "is_a_saddle": true, "energy_kJ_per_mol": -2.9, "changing_bonds_ang": ["Si–N 2.84"]}]}, "starts_in_the_search": 10638, "doubts": ["Some of these results are doubtful; see the notes after them."], "series": ["Si–NHSiH₃, with NH₂ or OSiH₃ on the centre, in which what changes is the number of OSiH₃ groups on the centre", "Si(OSiH₃)₂(NH₂)–NHSiH₃ with each etchant"], "structures_ang": {"the separate cluster": ["N -2.306 1.366 0.286", "Si -0.895 0.457 0.051", "N -1.250 -1.200 -0.150", "Si -0.404 -2.537 0.558", "O 0.185 0.458 1.293", "Si 1.678 0.960 1.764", "O -0.136 1.143 -1.232", "Si 0.898 0.785 -2.461", "H -2.970 1.105 1.011", "H -2.308 2.371 0.128", "H -2.029 -1.437 -0.765", "H -0.885 -3.776 -0.101", "H -0.645 -2.656 2.021", "H 1.062 -2.414 0.361", "H 2.256 -0.073 2.655", "H 2.553 1.147 0.580", "H 1.569 2.243 2.499", "H 1.756 1.967 -2.706", "H 1.743 -0.380 -2.103", "H 0.127 0.470 -3.688"], "the reactants' complex": ["N 0.185 0.281 -1.498", "Si 1.063 -0.980 -0.530", "O 0.289 -0.933 0.873", "Si -0.301 -1.559 2.283", "O 2.578 -0.453 -0.473", "Si 3.800 0.386 0.264", "N 0.962 -2.481 -1.295", "Si -0.292 -3.691 -1.259", "F -2.497 -0.250 -1.089", "Cl 0.983 2.928 0.053", "O -0.967 1.719 2.201", "O -1.891 3.721 -0.966", "O -2.898 1.587 0.339", "H 0.483 0.318 -2.480", "H -0.846 0.112 -1.483", "H -0.012 -3.013 2.309", "H -1.762 -1.340 2.331", "H 0.372 -0.899 3.421", "H 4.160 1.549 -0.574", "H 4.959 -0.530 0.373", "H 3.372 0.816 1.613", "H 1.749 -2.695 -1.914", "H 0.235 -4.984 -0.760", "H -0.859 -3.908 -2.612", "H -1.350 -3.196 -0.349", "H -2.694 0.583 -0.417", "H 0.356 1.229 -1.084", "H -0.278 2.118 1.619", "H -1.162 2.403 2.860", "H -0.949 3.554 -0.723", "H -1.917 3.650 -1.933", "H -2.630 2.391 -0.188", "H -2.240 1.571 1.090"], "saddle 1": ["N 0.185 0.549 -1.395", "Si 0.817 -0.722 -0.243", "O 0.800 -2.154 -0.995", "Si -0.212 -3.387 -1.437", "O 2.398 -0.272 -0.232", "Si 3.896 -0.804 -0.663", "N 0.390 -0.528 1.377", "Si 1.461 -0.024 2.650", "F -1.546 -1.146 -0.358", "Cl -0.190 3.386 -0.021", "O -2.716 2.420 -1.617", "O -2.094 2.053 2.083", "O -3.104 0.568 0.190", "H 0.810 0.677 -2.202", "H -0.746 0.310 -1.753", "H 0.676 -4.447 -1.972", "H -1.140 -2.963 -2.508", "H -0.948 -3.928 -0.274", "H 4.157 -2.137 -0.068", "H 4.882 0.175 -0.152", "H 3.999 -0.896 -2.139", "H -0.575 -0.727 1.633", "H 0.664 -0.031 3.901", "H 1.998 1.340 2.427", "H 2.614 -0.947 2.804", "H -2.399 -0.234 -0.051", "H 0.103 1.488 -0.930", "H -3.417 3.089 -1.675", "H -1.956 2.874 -1.180", "H -1.395 2.495 1.543", "H -1.625 1.611 2.808", "H -3.042 1.251 -0.555", "H -2.745 1.060 1.001"], "intermediate 1": ["N 0.757 1.496 -0.617", "Si 0.933 -0.058 0.559", "O 2.537 0.351 0.723", "Si 3.799 -0.214 1.617", "O 0.593 -1.050 -0.771", "Si 0.997 -2.657 -0.979", "N -0.321 0.533 1.571", "Si -0.903 -0.196 3.029", "F 1.132 -1.445 1.576", "Cl -2.318 2.814 -0.246", "O -1.524 -0.499 -2.269", "O -1.538 1.900 -3.148", "O -3.322 -0.108 -0.520", "H -0.216 1.793 -0.784", "H 1.231 2.305 -0.204", "H 4.163 -1.598 1.229", "H 4.951 0.680 1.350", "H 3.487 -0.178 3.067", "H 2.423 -2.878 -0.654", "H 0.760 -2.943 -2.413", "H 0.137 -3.541 -0.160", "H -0.843 1.359 1.270", "H 0.148 -0.330 4.069", "H -1.964 0.701 3.558", "H -1.507 -1.538 2.821", "H -2.229 2.046 -3.813", "H 1.195 1.336 -1.528", "H -2.273 -0.428 -1.552", "H -1.481 0.440 -2.698", "H -1.862 2.346 -2.326", "H -0.673 -0.654 -1.758", "H -3.179 -0.613 0.296", "H -3.087 0.829 -0.297"], "saddle 2": ["N 0.855 1.183 -1.080", "Si 1.049 -0.387 0.052", "O 2.552 0.154 0.470", "Si 3.767 -0.387 1.449", "O 0.799 -1.305 -1.301", "Si 0.587 -2.911 -1.610", "N -0.365 0.143 1.006", "Si -0.780 -0.646 2.543", "F 1.201 -1.796 1.040", "Cl -0.221 3.400 1.129", "O -3.099 2.665 0.202", "O -1.496 0.455 -2.892", "O -2.450 0.198 -0.417", "H 1.681 1.299 -1.673", "H 0.047 1.099 -1.713", "H 3.310 -0.488 2.856", "H 4.267 -1.706 0.994", "H 4.862 0.608 1.361", "H 1.816 -3.682 -1.307", "H 0.281 -3.031 -3.056", "H -0.547 -3.456 -0.826", "H -0.341 1.174 1.146", "H 0.358 -0.671 3.485", "H -1.867 0.180 3.126", "H -1.292 -2.006 2.282", "H -1.334 -0.361 -3.391", "H 0.736 2.058 -0.542", "H -3.706 2.747 0.954", "H -2.222 2.979 0.539", "H -2.022 1.017 -3.484", "H -2.795 1.122 -0.195", "H -1.461 0.112 0.230", "H -2.168 0.239 -1.376"], "intermediate 2": ["N 1.143 0.843 -0.941", "Si 0.884 -0.658 0.233", "O 2.343 -0.342 0.916", "Si 3.312 -1.029 2.069", "O 0.663 -1.600 -1.096", "Si 0.185 -3.156 -1.391", "N -0.583 0.200 0.944", "Si -1.177 -0.265 2.597", "F 0.571 -1.967 1.299", "Cl 0.258 3.243 1.143", "O -1.228 1.364 -2.603", "O -1.484 3.783 -1.400", "O -2.652 -0.168 -0.876", "H 0.374 0.963 -1.624", "H 1.227 1.736 -0.430", "H 4.564 -0.238 2.100", "H 2.660 -0.978 3.398", "H 3.621 -2.434 1.715", "H -1.170 -3.391 -0.839", "H 1.141 -4.123 -0.803", "H 0.156 -3.321 -2.862", "H -0.421 1.238 0.957", "H -0.022 -0.290 3.512", "H -2.118 0.812 2.972", "H -1.877 -1.556 2.498", "H -2.389 3.962 -1.102", "H 2.004 0.722 -1.482", "H -2.718 -1.092 -1.160", "H -1.369 2.279 -2.245", "H -0.964 3.660 -0.569", "H -1.327 1.430 -3.564", "H -2.223 0.311 -1.628", "H -1.386 0.061 0.264"], "saddle 3": ["N -0.572 -1.211 -2.195", "Si 0.422 -0.797 -0.609", "O 1.008 -2.309 -0.365", "Si 0.709 -3.776 0.309", "O -0.963 -0.583 0.262", "Si -2.575 -0.724 0.536", "N 1.394 0.036 0.822", "Si 0.780 -0.222 2.505", "F 1.493 -0.061 -1.620", "Cl 1.800 3.222 1.158", "O -0.751 1.645 -1.575", "O 1.497 3.305 -1.970", "O -1.308 2.947 0.855", "H -1.305 -1.917 -2.064", "H 2.373 -0.271 0.751", "H 0.875 -4.821 -0.728", "H -0.676 -3.818 0.841", "H 1.670 -4.016 1.411", "H -3.243 0.576 0.306", "H -3.153 -1.741 -0.379", "H -2.769 -1.149 1.941", "H -1.059 2.076 -0.748", "H 1.907 0.085 3.412", "H 0.393 -1.639 2.640", "H -0.347 0.693 2.739", "H 1.456 1.069 0.688", "H 0.033 -1.551 -2.950", "H -1.023 -0.353 -2.533", "H 0.028 2.181 -1.836", "H 2.266 2.868 -2.366", "H -1.694 3.828 0.739", "H 1.686 3.315 -1.002", "H -0.350 3.113 1.026"], "intermediate 3": ["N -2.291 -0.503 -1.115", "Si -0.712 0.162 -0.196", "O -0.821 1.677 -0.975", "Si -1.572 3.097 -0.689", "O 0.329 -0.523 -1.360", "Si 0.605 -0.422 -2.966", "N 0.803 0.739 0.892", "Si 2.405 0.968 0.094", "F -1.726 0.642 1.085", "Cl 2.186 -1.187 3.240", "O -0.679 -1.493 0.659", "O -0.902 -1.658 3.266", "O 1.546 -2.871 0.678", "H -3.127 -0.429 -0.529", "H 0.525 1.616 1.348", "H -3.051 2.942 -0.645", "H -1.230 4.030 -1.792", "H -1.127 3.702 0.595", "H 1.261 0.854 -3.344", "H 1.497 -1.543 -3.350", "H -0.665 -0.536 -3.731", "H 0.155 -2.048 0.538", "H 2.968 -0.352 -0.236", "H 3.266 1.665 1.075", "H 2.218 1.814 -1.097", "H 0.969 0.092 1.686", "H -2.490 0.018 -1.974", "H -2.204 -1.489 -1.378", "H -0.888 -1.513 1.646", "H -1.356 -0.919 3.701", "H 0.061 -1.499 3.428", "H 1.895 -2.414 1.481", "H 2.152 -2.617 -0.036"], "saddle 4": ["N -0.600 -2.440 -1.127", "Si 0.320 -1.157 -0.016", "O 0.888 -2.321 0.987", "Si 1.783 -2.439 2.369", "O -1.122 -0.521 0.441", "Si -2.373 -0.653 1.494", "N -0.486 1.213 -2.200", "Si -2.164 1.504 -1.993", "F 1.331 -0.963 -1.286", "Cl 1.613 3.766 -1.100", "O 1.174 0.224 0.792", "O 0.025 2.486 1.235", "O 3.299 1.345 -0.142", "H 0.042 -3.122 -1.542", "H -1.093 -1.987 -1.905", "H 1.839 -3.875 2.728", "H 1.144 -1.675 3.466", "H 3.156 -1.929 2.143", "H -3.097 -1.927 1.258", "H -1.866 -0.633 2.888", "H -3.288 0.488 1.276", "H -0.153 0.691 -3.009", "H -2.899 0.214 -1.993", "H -2.357 2.202 -0.699", "H -2.807 2.353 -3.043", "H 0.470 2.994 0.509", "H -1.305 -2.973 -0.607", "H 3.715 0.902 -0.899", "H 2.058 0.561 0.408", "H -0.919 2.517 1.015", "H 0.631 1.062 1.010", "H 2.859 2.149 -0.522", "H 0.184 1.942 -1.940"], "the products' complex": ["N -2.182 2.060 -0.132", "Si -1.105 0.558 -0.751", "O -1.732 0.794 -2.262", "Si -1.590 0.060 -3.732", "O -1.943 -0.398 0.310", "Si -2.243 -2.004 0.503", "N 2.046 -1.966 0.002", "Si 1.814 -1.907 1.819", "F -0.140 -0.781 -1.289", "Cl 3.260 0.795 -0.727", "O 0.219 1.419 -0.244", "O 3.191 1.681 2.363", "O 0.440 2.307 2.357", "H -3.180 1.893 -0.286", "H 2.532 -2.813 -0.322", "H -0.197 0.135 -4.234", "H -2.483 0.787 -4.665", "H -2.013 -1.360 -3.660", "H -2.815 -2.581 -0.738", "H -3.214 -2.144 1.613", "H -1.005 -2.743 0.850", "H 0.325 2.037 1.416", "H 3.160 -1.673 2.371", "H 0.884 -0.792 2.055", "H 1.262 -3.216 2.208", "H 2.606 -1.129 -0.317", "H -2.063 2.239 0.870", "H -1.947 2.931 -0.618", "H 1.126 1.100 -0.461", "H 2.243 1.926 2.440", "H 3.282 1.409 1.426", "H 0.305 3.266 2.358", "H 1.155 -1.889 -0.522"], "saddle 5": ["N -1.826 0.561 -0.603", "Si -1.540 0.222 1.140", "O -1.192 -1.301 1.458", "Si -0.480 -2.788 1.475", "O -0.824 1.393 1.957", "Si -0.706 2.795 2.824", "N 0.891 0.179 0.117", "Si 2.051 0.212 1.421", "F -3.088 0.331 1.628", "Cl 0.047 2.822 -1.757", "O 1.330 -1.643 -2.404", "O -1.369 -1.671 -2.148", "O 1.533 0.789 -3.626", "H -2.802 0.835 -0.778", "H 0.894 1.042 -0.442", "H -1.409 -3.749 0.838", "H -0.232 -3.166 2.883", "H 0.794 -2.748 0.725", "H 0.010 3.795 2.003", "H -2.066 3.282 3.155", "H 0.051 2.505 4.061", "H 1.469 -0.785 -2.883", "H 2.181 1.610 1.890", "H 3.391 -0.283 1.007", "H 1.583 -0.643 2.539", "H 1.001 -0.601 -0.537", "H -1.222 1.330 -0.992", "H -1.644 -0.300 -1.197", "H 1.711 -2.326 -2.976", "H -0.386 -1.760 -2.244", "H -1.673 -2.509 -1.767", "H 2.441 1.116 -3.714", "H 1.081 1.455 -3.052"], "intermediate 4": ["N 1.753 0.834 1.159", "Si 0.712 0.330 -0.400", "O -0.747 0.781 0.388", "Si -1.525 2.163 0.740", "O 2.146 -0.217 -1.205", "Si 3.306 0.515 -2.085", "N -0.343 -0.103 -2.018", "Si -1.205 -1.686 -2.048", "F 0.921 1.916 -1.032", "Cl 0.281 0.365 4.097", "O 0.475 -1.305 0.236", "O -3.314 -1.249 1.854", "O -0.779 -1.743 2.297", "H 2.608 0.278 1.238", "H 0.279 -0.040 -2.833", "H -2.058 2.827 -0.482", "H -2.679 1.838 1.620", "H -0.655 3.139 1.450", "H 2.772 1.081 -3.354", "H 3.975 1.610 -1.333", "H 4.333 -0.502 -2.432", "H -0.230 -1.566 1.374", "H -0.204 -2.767 -2.082", "H -2.118 -1.761 -0.895", "H -1.994 -1.705 -3.304", "H -1.020 0.657 -2.154", "H 1.239 0.718 2.051", "H 2.048 1.814 1.115", "H 1.221 -1.902 0.080", "H -3.509 -1.429 0.919", "H -1.757 -1.550 2.122", "H -3.479 -0.297 1.958", "H -0.454 -1.044 2.958"]}, "notes_on_the_results": {"doubts": ["Another path's highest level is nearly as low, and its barrier differs by over 10 kJ/mol. Which of the two is taken is uncertain."]}, "run_times": ["search by a learned potential (OrbMol-v2) plus a model of solvation (33 atoms): 961 s on 32 vCPUs (Intel Xeon).", "convergence of saddles, with the descents to their ends, by B3LYP-D4 in C-PCM water, in PySCF, 7 runs (33 atoms): 793 to 1,333 s each on 16 vCPUs (AMD EPYC, Intel Xeon).", "relaxation of the lowest candidates by B3LYP-D4 in C-PCM water, in PySCF, 6 runs (33 atoms): 447 to 901 s each on 16 vCPUs (AMD EPYC, Intel Xeon).", "vibrations by B3LYP-D4 in C-PCM water, in PySCF, 11 runs (33 atoms): 1,035 to 2,098 s each on 32 vCPUs (AMD EPYC, Intel Xeon).", "def2-TZVPD single points in PySCF, in four functionals in SMD water, and in ωB97M-V also in C-PCM and a vacuum, 12 runs (33 atoms): 739 to 1,118 s each on 8 vCPUs (AMD EPYC, Intel Xeon).", "search by a learned potential (OrbMol-v2) plus a model of solvation, 3 runs (13 to 20 atoms): 150 to 255 s each on 16 vCPUs (AMD EPYC, Intel Xeon).", "relaxation of the lowest candidates by B3LYP-D4 in C-PCM water, in PySCF (20 atoms): 224 s on 8 vCPUs (Intel Xeon).", "vibrations by B3LYP-D4 in C-PCM water, in PySCF, 2 runs (15 to 20 atoms): 123 to 406 s each on 16 vCPUs (AMD EPYC).", "relaxation of the lowest candidates by B3LYP-D4 in C-PCM water, in PySCF, 4 runs (2 to 15 atoms): 12 to 258 s each on 4 vCPUs (AMD EPYC).", "vibrations by B3LYP-D4 in C-PCM water, in PySCF, 3 runs (2 to 13 atoms): 7 to 166 s each on 4 vCPUs (AMD EPYC).", "search by a learned potential (OrbMol-v2) plus a model of solvation, 2 runs (2 to 7 atoms): 11 to 22 s each on 4 vCPUs (AMD EPYC).", "def2-TZVPD single points in PySCF, in four functionals in SMD water, and in ωB97M-V also in C-PCM and a vacuum, 5 runs (2 to 20 atoms): 11 to 316 s each on 4 vCPUs (AMD EPYC)."]}